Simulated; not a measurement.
{"reaction": "TaCl4(OSiMe3) → TaCl4 + OSiMe3", "what": "Loss of OSiMe3 from tetrachloro(trimethylsiloxo)tantalum as a radical, in the gas", "ligands": {"OSiMe3": "trimethylsiloxo"}, "about": "Each species is calculated as one uncharged molecule in vacuum, in its lowest form found, whatever its form in a real solid, liquid or vapour. Molecules are chosen to fill series, and some have never been made.", "series": ["Loss of X from TaCl4X as a radical, in the gas"], "method": {"program": "The DFT code, in Gaussian basis sets, with all electrons and scalar relativity (X2C).", "structures": "Shapes, conformers and spins were searched with the learned potential OrbMol-v2. The lowest few of each spin were then relaxed in PBE0-D3(BJ), which also gave the harmonic vibrations. That used x2c-TZVPPall on C and H, and the energies' basis on other atoms.", "energies": "Single points on those structures, each with a search for lower electronic states, in x2c-TZVPPall (quadruple zeta from K on) with added diffuse functions, and with no counterpoise correction. Open shells are unrestricted, and so is a singlet where that lowers it. Each species has the spin that is lowest in ωB97M-V, which is the main method. ωB97M(2) is a double hybrid. Its second-order term can fail badly for a partly filled d shell, above all in the first row.", "CCSD(T)": "On restricted Hartree–Fock orbitals, in x2c-TZVPPall, plus MP2's change on going to x2c-QZVPPall with added diffuse functions. Hf to Hg instead have cc-pwCVTZ-PP and cc-pwCVQZ-PP, with core potentials. The valence is correlated, with any shells just under it, and the rest is frozen. It isn't extrapolated to a complete basis.", "thermal_terms": "An ideal gas at 1 bar, of rigid rotors with PBE0-D3(BJ)'s unscaled harmonic vibrations. The entropy of modes under about 100 cm⁻¹ is damped by Grimme's formula. Only one conformer counts, so entropies and free energies of floppy molecules are rough. All the methods share these terms, and the spin–orbit shift.", "charges_and_bond_orders": "Intrinsic charges and spin populations come from the DFT code's own form of intrinsic atomic orbitals, and bond orders are Wiberg–Mayer indices in similar orbitals.", "spin_orbit_coupling": "Its shift is that of self-consistent two-component PBE0, in a triple-zeta basis with spin–orbit core potentials on heavy atoms. A light degenerate radical has its first-order lowering instead, and a free F, Cl or Br atom has its hydride's shift plus that lowering (an atom's from the DFT code's built-in PBE atom)."}, "check_against_measurements": "This reaction counts as unchecked, as the check had too few cases like it. On 30 measured transition metals' bond enthalpies (nearly all to F, Cl or methyl, and none of them to Zr or Hf), ωB97M-V is off by a mean of 18 kJ/mol (4.8%), and passes the marks that were set beforehand.", "check_of_the_search": "Of 139 random reactions that were searched again, with 2.5 times the effort and other random starts, 0 of 263 species and 2 of 32 saddles came out over 4 kJ/mol lower. The largest fall in a barrier was 41 kJ/mol (13%). The reaction enthalpies moved by a mean of 0.1 kJ/mol (0.04%). That leaves out 1 whose repeat hadn't ended.", "products_less_reactants": {"enthalpy_at_298_K_kJ_per_mol": {"ωB97M-V": 458.5, "PBE0-D3(BJ)": 455.9, "r²SCAN-D4": 457.4, "ωB97M(2)": 477.4, "CCSD(T)": 480.9}, "agreement": "The 5 values agree on its sign. They span 25 kJ/mol, or 5% of ωB97M-V's.", "its_parts_kJ_per_mol": {"ωB97M-V electronic energy": 470.2, "spin–orbit shift": -3.6, "PBE0-D3(BJ) zero-point energy": -8.7, "heating to 298 K": 0.5}, "PBE0-D3(BJ)_entropy_at_298_K_J_per_mol_K": 188, "ωB97M-V_Gibbs_energy_at_1_bar_kJ_per_mol": {"298 K": 402, "500 K": 362, "700 K": 322}, "D3(BJ)_dispersion's_part_of_PBE0's_value_kJ_per_mol": 20.5}, "the_broken_bond_in_PBE0-D3(BJ)": {"ligand": "OSiMe3", "distances_Å": {"Ta–O": 1.808}, "bond_order": 1.24, "relaxed_force_constant_N_per_m": 518, "ligand's_intrinsic_charge_e": -0.14, "ligand's_Bader_charge_e": -0.44, "electronic_energy_to_part_the_unrelaxed_fragments_kJ_per_mol": 574, "their_relaxation_afterwards_kJ_per_mol": {"the rest": -101, "the ligand": -5}}, "ceilings_on_the_rate": {"method": "A rough ceiling, as no path was searched: the equilibrium constant, times the rate at which the two products would rejoin if every collision of hard spheres 5 Å across did so, and at most kT/h. A barrier to rejoining, a change of spin or the need to line up makes the real rate lower, perhaps by powers of ten. It's the forward rate alone, in the high-pressure limit, so a small molecule at a reactor's pressure can be far slower, and a surface far faster. The rates aren't checked against measurements, and an error of 10 kJ/mol changes one 8-fold at 300 °C. The methods share their entropies, whose error can be tenfold too, and isn't in the spread.", "200 °C": {"log10_of_the_rate_per_s": {"ωB97M-V": -30.9, "PBE0-D3(BJ)": -30.6, "r²SCAN-D4": -30.8, "ωB97M(2)": -33.0, "CCSD(T)": -33.4}, "spread_across_methods_in_powers_of_ten": 2.8, "in_ωB97M-V": {"set_by": "the products' parting", "ΔH_kJ_per_mol": 457, "log10_of_the_prefactor_of_exp(−ΔH/RT)_per_s": 19.5}}, "300 °C": {"log10_of_the_rate_per_s": {"ωB97M-V": -22.1, "PBE0-D3(BJ)": -21.8, "r²SCAN-D4": -22.0, "ωB97M(2)": -23.8, "CCSD(T)": -24.1}, "spread_across_methods_in_powers_of_ten": 2.3, "in_ωB97M-V": {"set_by": "the products' parting", "ΔH_kJ_per_mol": 455, "log10_of_the_prefactor_of_exp(−ΔH/RT)_per_s": 19.4}}, "400 °C": {"log10_of_the_rate_per_s": {"ωB97M-V": -15.9, "PBE0-D3(BJ)": -15.6, "r²SCAN-D4": -15.8, "ωB97M(2)": -17.3, "CCSD(T)": -17.6}, "spread_across_methods_in_powers_of_ten": 1.9, "in_ωB97M-V": {"set_by": "the products' parting", "ΔH_kJ_per_mol": 454, "log10_of_the_prefactor_of_exp(−ΔH/RT)_per_s": 19.4}}}, "species": [{"species": "TaCl4(OSiMe3)", "name": "tetrachloro(trimethylsiloxo)tantalum", "formula": "C3H9Cl4OSiTa", "spin": "singlet", "starts_relaxed": {"by the learned potential": 32, "by DFT, until clearly higher": 3}, "in_PBE0-D3(BJ)": {"bonds_to_the_centre": [{"ligand": "Cl", "count": 1, "distances_Å": {"Ta–Cl": 2.345}, "bond_order": 0.86, "relaxed_force_constant_N_per_m": 195, "ligand's_intrinsic_charge_e": -0.37}, {"ligand": "Cl", "count": 1, "distances_Å": {"Ta–Cl": 2.327}, "bond_order": 0.9, "relaxed_force_constant_N_per_m": 214, "ligand's_intrinsic_charge_e": -0.34}, {"ligand": "Cl", "count": 2, "distances_Å": {"Ta–Cl": 2.295}, "bond_order": 0.98, "relaxed_force_constant_N_per_m": 225, "ligand's_intrinsic_charge_e": -0.3}, {"ligand": "OSiMe3", "count": 1, "distances_Å": {"Ta–O": 1.808}, "bond_order": 1.24, "relaxed_force_constant_N_per_m": 518, "ligand's_intrinsic_charge_e": -0.14}], "angles_degrees": {"Cl–Ta–Cl": [88, 89, 131, 172], "Cl–Ta–O": [93, 95, 115]}, "centre's_charge_e": {"intrinsic": 1.46, "Bader": 2.73}, "dipole_moment_D": 4.46, "highest_filled_level_eV": -8.47, "orbital_gap_eV": 5.35, "zero_point_energy_kJ_per_mol": 316.7, "entropy_at_298_K_J_per_mol_K": 561, "strongest_harmonic_infrared_bands_[cm⁻¹,km/mol]": [[356, 157], [394, 157], [860, 313], [872, 198], [982, 729]], "atoms_Å": "Ta 0.000 0.000 0.000; Cl -0.390 -2.206 -0.693; Cl 0.131 2.157 0.864; Cl 0.399 -0.819 2.106; Cl -1.963 0.587 -1.033; C 3.815 1.174 -2.272; Si 2.718 -0.311 -2.093; C 3.561 -1.740 -1.264; C 1.877 -0.787 -3.677; O 1.474 0.163 -1.035; H 4.226 1.477 -1.308; H 4.651 0.951 -2.940; H 3.266 2.020 -2.690; H 4.373 -2.124 -1.886; H 2.854 -2.553 -1.088; H 3.985 -1.442 -0.303; H 2.607 -1.128 -4.414; H 1.337 0.060 -4.104; H 1.164 -1.596 -3.505"}}, {"species": "TaCl4", "name": "tantalum tetrachloride", "formula": "Cl4Ta", "spin": "doublet", "⟨S²⟩_in_ωB97M-V": 0.752, "starts_relaxed": {"by the learned potential": 16, "by DFT, until clearly higher": 5}, "in_PBE0-D3(BJ)": {"bonds_to_the_centre": [{"ligand": "Cl", "count": 4, "distances_Å": {"Ta–Cl": 2.266}, "bond_order": 1.06, "relaxed_force_constant_N_per_m": 278, "ligand's_intrinsic_charge_e": -0.29}], "angles_degrees": {"Cl–Ta–Cl": [103, 124]}, "centre's_charge_e": {"intrinsic": 1.15, "Bader": 2.23}, "centre's_intrinsic_spin_population": 0.91, "dipole_moment_D": 0.0, "highest_filled_level_eV": -5.84, "orbital_gap_eV": 2.72, "zero_point_energy_kJ_per_mol": 12.6, "entropy_at_298_K_J_per_mol_K": 382, "strongest_harmonic_infrared_bands_[cm⁻¹,km/mol]": [[107, 7], [392, 58], [406, 204]], "atoms_Å": "Ta 0.000 0.000 0.000; Cl 0.661 -1.938 -0.971; Cl 1.082 1.975 -0.246; Cl 0.254 -0.437 2.209; Cl -1.998 0.399 -0.992"}}, {"species": "OSiMe3", "name": "trimethylsiloxyl radical", "formula": "C3H9OSi", "smiles": "C[Si](C)(C)[O]", "spin": "doublet", "⟨S²⟩_in_ωB97M-V": 0.754}], "run_times": ["search over shapes, conformers and spins, with the learned potential OrbMol-v2, 3 runs (5 to 19 atoms): 21 to 108 s each on 4 vCPUs (AMD EPYC).", "PBE0-D3(BJ) relaxations and vibrations, in the DFT code (19 atoms): 798 s on 16 vCPUs (AMD EPYC).", "single points in four functionals, with PBE0's charges and bond orders, in the DFT code (19 atoms): 159 s on 16 vCPUs (AMD EPYC).", "PBE0-D3(BJ) relaxations and vibrations, in the DFT code, 2 runs (5 to 14 atoms): 65 to 1,761 s each on 4 vCPUs (AMD EPYC).", "single points in four functionals, with PBE0's charges and bond orders, in the DFT code, 2 runs (5 to 14 atoms): 90 to 140 s each on 4 vCPUs (AMD EPYC).", "PBE0 single points without and with spin–orbit coupling, in the DFT code (19 atoms): 42 s on 8 vCPUs (AMD EPYC).", "CCSD(T) in a triple-zeta basis, and MP2 in a quadruple-zeta one, in the DFT code (19 atoms): 33 s on one H200.", "PBE0 single points without and with spin–orbit coupling, in the DFT code, 2 runs (5 to 14 atoms): 47 to 49 s each on 4 vCPUs (AMD EPYC).", "CCSD(T) in a triple-zeta basis, and MP2 in a quadruple-zeta one, in the DFT code, 2 runs (5 to 14 atoms): 172 to 214 s each on 16 vCPUs (AMD EPYC).", "PBE0-D3(BJ) single points of the two unrelaxed fragments, in the DFT code (5 atoms): 23 s on 8 vCPUs (AMD EPYC)."]}